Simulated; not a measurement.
{"formula": "KPO2NH", "space_group": "R-3", "property": "relaxed structure and formation energy", "method": {"name": "r²SCAN", "program": "dft", "known_error": "On oxides and halides in our tests, it missed measured formation enthalpies by 0.07 eV per atom and volumes by 1% on average. Its competing phases and elements may have used any of our builds. Put on one zero, their energies agreed within 0.13 meV per atom in nine of ten, but about one magnetic run in fifty ended in another state."}, "notes": ["A learned potential took the relaxation's first steps, and DFT finished it. No distortion of lower symmetry was looked for, except any that an order of spins or orbitals brings, so the crystal may be unstable against one.", "The hull is built from a list of measured and predicted phases of these elements, in the same method. Most of those were relaxed by a learned potential and then loosely by DFT, which in a few left the potential's cell as it was.", "A label such as O1 counts that element's sites, in the structure's order.", "Our list of phases has no other structure of this formula, so none was compared.", "The gap in r²SCAN is typically 20 to 30% too narrow, by our tests."], "values": {"formation_energy_eV_per_atom": -1.688, "energy_above_hull_meV_per_atom": 0, "cohesive_energy_eV_per_atom": 4.53, "band_gap_eV": 6.07, "gap_is_direct": false, "least_direct_gap_eV": 6.11, "density_g_per_cm3": 2.49, "volume_Å3_per_atom": 13.04, "magnetic_order": "none", "dimensions_of_bonding": 3, "is_polar": false, "nearest_neighbours_Å": {"N–H": 1.03, "P–O": 1.49, "K–O": 2.75}, "neighbours": {"K": "7 O (6 at 2.75 to 2.88 and 1 at 3.25 Å) and 2 N at 2.96 and 3.31 Å", "P": "2 O at 1.49 and 1.51 Å (119° apart) and 2 N at 1.69 and 1.70 Å", "O1": "1 P at 1.49 Å and 4 K (3 at 2.75 to 2.88 and 1 at 3.25 Å)", "O2": "1 P at 1.51 Å and 3 K (1 at 2.82, 1 at 2.85 and 1 at 2.88 Å)", "N": "1 H at 1.03 Å, 2 P at 1.69 and 1.70 Å (P–N–P 125°) and 2 K at 2.96 and 3.31 Å", "H": "1 N at 1.03 Å, facing 1 O at 1.94 Å (N–H···O 177°)"}, "shortest_distances_of_other_pairs_Å": {"K–P": 3.45, "K–K": 3.62}, "lowest_mixture_of_other_formulas": [{"formula": "KPO3NH3", "space_group": "P2_1/c", "share_of_atoms": 0.5, "formation_energy_eV_per_atom": -1.541, "structure_is_from": "the Materials Project"}, {"formula": "K5P3O10", "space_group": "C2/c", "share_of_atoms": 0.273, "formation_energy_eV_per_atom": -2.455, "structure_is_by_analogy": true}, {"formula": "K3P6N11", "space_group": "P4_132", "share_of_atoms": 0.202, "formation_energy_eV_per_atom": -0.766, "structure_is_from": "the Materials Project"}, {"formula": "KPO3", "space_group": "P2_1/c", "share_of_atoms": 0.025, "formation_energy_eV_per_atom": -2.45, "structure_is_from": "the Materials Project"}], "energy_above_that_mixture_meV_per_atom": -31}, "structure": {"cell": {"a": 12.641, "c": 10.174}, "sites": [["K", "18f", 0.0376, 0.2636, 0.0902], ["P", "18f", 0.0229, 0.1472, 0.6976], ["O", "18f", 0.029, 0.1749, 0.8411], ["O", "18f", 0.0392, 0.2437, 0.6], ["N", "18f", 0.0211, 0.1332, 0.3379], ["H", "18f", 0.0284, 0.1696, 0.43]], "relaxed_in": "r²SCAN", "before_relaxation": {"source": "a calculated one from the Materials Project", "space_group": "R-3", "cell": {"a": 12.899, "c": 10.266}, "sites": [["K", "18f", 0.0383, 0.2631, 0.09], ["P", "18f", 0.0235, 0.1455, 0.6979], ["O", "18f", 0.0294, 0.1728, 0.8414], ["O", "18f", 0.0402, 0.2413, 0.6005], ["N", "18f", 0.0216, 0.1319, 0.3374], ["H", "18f", 0.0288, 0.1677, 0.4296]]}}, "notes_on_the_results": {"notes": ["Its formula gives only the ratio of its atoms. Judged by their distances, some form H3P3N3O6 groups.", "Through its 2 O and 2 N, P shares corners with 2 P (P–N–P 125°). That count leaves out K.", "The formation energy is relative to bcc K, black P (measured enthalpies usually start from red P or else from white P, which lies higher), O₂ molecules, N₂ molecules and H₂ molecules.", "The relaxed crystal is itself among the listed phases, one from the Materials Project, and the Materials Project or the COD lists a sample in its space group.", "No moments survive from a start with parallel spins.", "The band gap is indirect, from a point near k = (0.3, 0.4, 0.5) to Γ. The least direct gap lies at Γ. Here k is in the reciprocal axes of the conventional cell."]}, "run_times": {"relaxation_and_ground_state": ["The learned potential PET-MAD, first guess at the structure, which DFT may not use (36 atoms): 13 s on 4 vCPUs (Intel Xeon).", "r²SCAN single point, 2 runs (36 atoms): 16 s (3×3×3 k-mesh, spin-polarised) and 16 s (100 k-points) on 4 vCPUs (AMD EPYC).", "r²SCAN relaxation (36 atoms, 3×3×3 k-mesh, 5 steps): 15 s on 4 vCPUs (Intel Xeon 6975P-C).", "r²SCAN single point with band energies, 2 runs (36 atoms, 3×3×3 k-mesh): 6 s (bands at 22 k-points) and 9 s (bands at 47 k-points) on 16 vCPUs (AMD EPYC).", "Together these used 8.0 vCPU-minutes."]}}